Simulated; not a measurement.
{"formula": "In2Te2Se", "space_group": "Cc", "property": "surface energy and band edges", "of": {"face": "(0 2 1)", "terminations": ["half a plane of Te, with InSe at 0.84 Å beneath it as cut", "half a plane of Te, with Te at 0.51 Å and Te at 1.44 Å beneath it as cut"]}, "method": {"name": "r²SCAN+rVV10 on a slab", "program": "dft"}, "notes": ["The cut leaves half of one plane on each side, and a face that ends in a whole plane can have very different values.", "The cut breaks 4.9 In–Te (2.82 to 2.85 Å) bonds per nm², for the two new faces together.", "The slab's two sides differ, so its energy and stress are their means, and any pair of numbers is in the order of the terminations.", "The slab is bare and stoichiometric. A learned potential (PET-OMat) chose its cut.", "The values leave out spin–orbit coupling.", "The remaining notes are on the crystal's structure and ground state.", "The gap in r²SCAN+rVV10 is typically 20 to 30% too narrow, by our tests.", "With spin–orbit coupling a gap in r²SCAN+rVV10 is usually too narrow, so it needn't be nearer the real one than the gap without."], "caution": "Some of these results are doubtful; see the notes after them.", "values": {"mean_surface_energy_J_per_m2": null, "ionisation_energy_eV": null, "electron_affinity_eV": null}, "structure": {"cell": {"a": 7.445, "b": 12.829, "c": 7.536, "beta": 109.44}, "sites": [["In", "4a", 0, 0.0895, 0], ["In", "4a", 0.046, 0.2575, 0.5094], ["Te", "4a", 0.1494, 0.2773, 0.9034], ["Te", "4a", 0.1939, 0.076, 0.3937], ["Se", "4a", 0.1397, 0.4185, 0.3629]], "relaxed_in": "r²SCAN+rVV10", "starting_structure": "a calculated one, made by putting other elements into a structure from the Materials Project or the Crystallography Open Database and relaxing it with the learned potential PET-OMat", "slab": {"atoms": 100, "thickness_A": 23.8, "surface_cell": {"a": 9.65, "b": 14.89, "gamma": 82.8}}}, "ground_state": {"method": "r²SCAN+rVV10", "program": "dft", "energy_above_hull_meV_per_atom": 11, "magnetic_order": "none"}, "notes_on_the_results": {"notes": ["As cut, the slab has an electric field inside, from a polar cut or from charge that passes between its sides, and it wasn't relaxed. Another termination of this face needn't have one. Such a field tilts a slab's levels, and makes its energy depend on its thickness. So its figures are unreliable, and none is given as a value."], "on_the_method": {"known_error": "None applies, since it gives no value."}}, "run_times": {"this_property": ["The learned potential PET-OMat, first guess at the structure, which DFT may not use (10 atoms): 8 s on 4 vCPUs (Intel Xeon).", "The learned potential PET-OMat, screening and relaxations of candidate slabs, 4 runs (at most 128 atoms): from 81 s (1 face) to 5.5 min (14 faces) on 16 vCPUs (AMD EPYC), summing to 10 min.", "r²SCAN+rVV10 relaxation in a fixed cell, 2 runs (9 k-points, cell with vacuum): 1.9 min (20 atoms, 6 steps) and 2.0 min (30 atoms, 5 steps) on 4 vCPUs (Intel Xeon).", "r²SCAN+rVV10 relaxation in a fixed cell, 3 runs (cell with vacuum): from 3.1 min (40 atoms, 6 k-points, 15 steps) to 7.0 min (60 atoms, 15 k-points, 8 steps) on 16 vCPUs, summing to 13 min.", "r²SCAN+rVV10 single point, 15 runs: from 14 s (10 atoms, 54 k-points) to 8.6 min (50 atoms, 9 k-points, cell with vacuum) on 4 vCPUs, summing to 32 min.", "r²SCAN+rVV10 single point, 2 runs: 8 s (40 atoms, 64 k-points, cell with vacuum) and 9 s (20 atoms, 400 k-points) on one H100 GPU.", "r²SCAN+rVV10 single point, 13 runs: from 20 s (20 atoms, 36 k-points) to 13 min (100 atoms, 24 k-points, cell with vacuum) on 16 vCPUs, summing to 47 min.", "r²SCAN+rVV10 single point with band energies, 2 runs (cell with vacuum): 47 s (30 atoms, 9 k-points, bands at 20 k-points) and 8.1 min (60 atoms, 40 k-points, bands at 17 k-points) on 16 vCPUs (AMD EPYC).", "r²SCAN+rVV10 single point with band energies, 2 runs (10 atoms, bands at 1 k-point): 19 s (3×3×3 k-mesh) and 29 s (60 k-points) on 4 vCPUs.", "HSE06 single point with band energies (10 atoms, 60 k-points, bands at 3 k-points): 33 s on 32 vCPUs (AMD EPYC).", "HSE06 single point (20 atoms, 4 k-points, cell with vacuum): 6.0 min on 16 vCPUs (AMD EPYC).", "HSE06 single point (40 atoms, 6 k-points, cell with vacuum): 38 min on 32 vCPUs (AMD EPYC).", "Together these used 46 vCPU-hours and 17 s of an H100.", "These runs were for 7 cuts of its faces together."]}}